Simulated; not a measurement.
{"material": "amorphous GeO₂", "defect": "holes trapped by the film itself, singly and as a closed-shell pair", "method": "These results are calculated by density functional theory, in the hybrid HSE06 unless a key names another functional. The film is modelled by 6 periodic cells, with no surface, which were chosen from 11 for a low energy and a wide gap. First the learned potential PET-MAD-S 1.6 quenched them from the melt at about 60 K/ps, with springs to keep hot anions from pairing. r²SCAN then aged each by keeping whichever of over 100 local disturbances lowered it, and r²SCAN+rVV10 relaxed it to zero stress. Plain r²SCAN then relaxed its atoms once more. Each site is one cell, with the deepest trap that was found in it at each charge. A pair can lie elsewhere than a single carrier, or switch several bonds, so U needn't be one trap's. Our plane-wave PAW DFT code relaxed each charge at fixed volume and spin, first in r²SCAN (500 eV) from distorted starts and from the neighbouring charges' structures, and then in HSE06 (450 eV) from the best of those, at the k-point (¼, ¼, ¼), with Γ too for the band edges. Spin–orbit coupling and zero-point motion are left out. Charged cells have Kumagai and Oba's correction, and vertical levels that of Gake et al., both in our own code, with the film's dielectric constants from perturbation theory in r²SCAN, at Γ in one to three of its cells.", "known_error": "In our tests, mostly on vacancies, H and main-group guests in oxides and nitrides, a site's thermodynamic level in HSE06 moved by 0.05 eV in VASP at the same structures (root mean square), by 0.2 in a cell four times as large, and by 0.2 with 60% more starts, which moved a mean of six sites by 0.1. Most hardly moved, and a few by 1 eV or more. Those starts moved HSE06's vertical levels by 0.4 eV, and formation energies in both HSE06 and r²SCAN by 0.2, apart from two sites in Si₃N₄. Where we compared them, HSE06's gaps of such cells lay from about 1.5 eV under measured ones (SiO₂ and AlN) to about 1 over (Nb₂O₅), so whether a level near an edge is in a real film's gap isn't settled.", "check_against_measurements": "In HSE06, eleven vertical levels in amorphous oxides were 0.9 eV from measured absorption, photoemission and detrapping energies (root mean square), which misses our bar of 0.6, though an absorption also has the attraction that these leave out. The error in a change was 1.2 eV, against 2.1 for predicting none. HSE06's thermodynamic levels in two silicate glasses failed against redox potentials in melts: under 80% of pairs were in order, and changes were worse than predicting none. A melt compensates each charge and these cells don't, and the errors follow the defect's charge, by about 1 eV for each unit.", "definitions": "A level is the Fermi level at which two relaxed charges are equal in energy, whatever barrier lies between them. A vertical level keeps the atoms of its first charge, and has no attraction between electron and hole. Each method's edges are its own highest filled and lowest empty levels of the same cell with nothing added. They can be tail states, and they and the film's own traps can lie on the miscoordinated atoms that a fast quench leaves. U is the level at which a charge gains an electron less that at which it loses one. A carrier counts as spread if under about half of it lies in a sphere of 15 atoms' volume. So small a cell can't hold a shallow, hydrogen-like state. A state with no unpaired electron is spin-restricted. Each method has its own state of each charge, which is the lowest that it found, except that one with a spread carrier has to be 0.7 eV lower to count. Charges that weren't tried can be lower, as the film itself can trap further carriers. A bond is any contact within 0.45 Å of the covalent radii's sum that no third atom bridges at over 80°. An atom's spin or share is that in its Voronoi cell.", "charges_tried": ["+2", "+1", "0"], "site": "1 of 6", "the_host_cells_atoms_by_number_of_bonds_in_r2scan": {"Ge": {"4": 36}, "O": {"2": 72}}, "structure_before_relaxing_made_from_the_r2scan_host": {"lattice_angstrom": [[11.444, -0.068, -0.373], [-0.068, 12.42, 0.459], [-0.373, 0.459, 12.699]], "positions_angstrom": {"Ge1": [3.76, 1.46, 8.54], "Ge2": [0.64, 10.19, 10.14], "Ge3": [9.76, 11.11, 5.65], "Ge4": [7.08, 12.01, 9.67], "Ge5": [5.91, 4.74, 8.58], "Ge6": [6.96, 0.12, 1.42], "Ge7": [3.32, 8.8, 7.38], "Ge8": [0.88, 7.41, 3.14], "Ge9": [10.49, 8.45, 7.55], "Ge10": [5.76, 1.45, 11.22], "Ge11": [6.03, 5.96, 5.7], "Ge12": [4.54, 4.21, 11.34], "Ge13": [0.27, 11.69, 3.42], "Ge14": [8.16, 3.76, 5.12], "Ge15": [1.44, 3.83, 12.11], "Ge16": [4.86, 7.42, 12.42], "Ge17": [2.68, 9.98, 2.54], "Ge18": [5.54, 9.24, 9.69], "Ge19": [11.09, 4.19, 6.23], "Ge20": [-0.17, 1.21, 6.78], "Ge21": [9.24, 10.26, 10.93], "Ge22": [9.39, 7.96, 2.38], "Ge23": [6.57, 2.08, 7.36], "Ge24": [7.41, 10.18, 3.67], "Ge25": [11.04, 1.77, 0.88], "Ge26": [1.26, 6.89, 6.11], "Ge27": [7.54, 7.35, 8.1], "Ge28": [8.21, 2.91, 2.11], "Ge29": [0.89, 6.27, 0.23], "Ge30": [9.81, 11.58, 0.73], "Ge31": [2.2, 9.34, 12.5], "Ge32": [4.9, 8.51, 4.62], "Ge33": [7.41, 5.89, 1.35], "Ge34": [0.74, 2.91, 9.08], "Ge35": [9.13, 7.42, 12.09], "Ge36": [1.94, 11.64, 7.79], "O37": [2.0, 11.35, 3.38], "O38": [0.73, 11.54, 9.04], "O39": [10.75, 7.72, 3.42], "O40": [8.85, 8.56, 10.79], "O41": [8.56, 11.0, 12.35], "O42": [9.99, 7.98, 0.74], "O43": [-0.13, 2.69, 5.87], "O44": [2.2, 10.05, 10.9], "O45": [10.34, 1.03, 12.32], "O46": [4.0, 8.82, 8.98], "O47": [7.2, 0.84, 10.44], "O48": [-0.19, 7.68, 6.62], "O49": [9.27, 7.39, 8.2], "O50": [3.12, 3.36, 11.92], "O51": [4.82, 2.18, 7.36], "O52": [8.93, 3.19, 3.67], "O53": [0.53, 3.16, 10.78], "O54": [8.59, 9.48, 2.59], "O55": [8.43, 6.52, 2.62], "O56": [9.79, 12.65, 6.44], "O57": [5.65, 8.4, 11.22], "O58": [6.99, 0.42, 7.7], "O59": [0.75, 5.27, 5.72], "O60": [0.22, 4.37, 8.26], "O61": [11.0, 10.74, 1.7], "O62": [6.97, 1.68, 2.2], "O63": [11.59, 8.7, 8.89], "O64": [5.23, 5.09, 7.0], "O65": [6.9, 4.88, 4.66], "O66": [10.4, 6.26, 11.86], "O67": [4.81, 5.71, 12.12], "O68": [1.22, 12.79, 6.71], "O69": [9.61, 2.77, 1.06], "O70": [6.83, 8.86, 8.59], "O71": [6.88, 6.09, 9.13], "O72": [2.57, 7.23, 7.22], "O73": [4.83, 6.77, 4.71], "O74": [4.55, 9.16, 6.2], "O75": [8.69, -0.15, 1.33], "O76": [0.0, 0.98, 2.76], "O77": [1.9, 7.39, 4.55], "O78": [6.58, 8.83, 4.34], "O79": [4.05, 9.3, 3.34], "O80": [2.1, 10.03, 7.13], "O81": [0.99, 2.8, 0.84], "O82": [7.37, 2.39, 5.86], "O83": [7.71, 6.5, 12.42], "O84": [2.35, 2.47, 8.58], "O85": [0.73, 8.37, 12.38], "O86": [6.99, 3.35, 8.51], "O87": [9.37, 4.56, 6.12], "O88": [4.39, 1.25, 10.16], "O89": [9.79, 9.9, 6.9], "O90": [6.29, 11.24, 2.87], "O91": [8.56, 11.1, 9.56], "O92": [7.15, 7.08, 6.42], "O93": [11.1, 10.93, 4.53], "O94": [5.89, 3.14, 11.66], "O95": [1.48, 8.75, 2.23], "O96": [4.52, 4.48, 9.6], "O97": [3.01, 10.24, 0.84], "O98": [10.94, 10.61, 10.99], "O99": [3.29, 8.02, 12.79], "O100": [8.21, 11.12, 4.89], "O101": [0.92, 6.08, 1.99], "O102": [5.96, 0.07, 0.0], "O103": [3.44, 12.25, 8.41], "O104": [5.73, 10.94, 10.03], "O105": [7.15, 4.21, 1.62], "O106": [1.58, 5.57, 12.19], "O107": [-0.32, 1.65, 8.48], "O108": [6.05, 6.98, 1.27]}}, "gap_in_hse06_ev": 5.41, "gap_in_r2scan_ev": 4.13, "levels": [{"charges": "+2/+1", "above_valence_edge_in_hse06_ev": 1.03, "below_conduction_edge_in_hse06_ev": 4.38, "above_valence_edge_in_r2scan_ev": -0.13}, {"charges": "+1/0", "above_valence_edge_in_hse06_ev": 0.43, "below_conduction_edge_in_hse06_ev": 4.98, "above_valence_edge_in_r2scan_ev": -0.26}, {"charges": "+2/0", "above_valence_edge_in_hse06_ev": 0.73, "below_conduction_edge_in_hse06_ev": 4.68, "above_valence_edge_in_r2scan_ev": -0.2}], "vertical_levels": [{"from_charge": "+1", "to_charge": "0", "above_valence_edge_in_hse06_ev": 2.36, "below_conduction_edge_in_hse06_ev": 3.04}], "u_by_charge_in_hse06_ev": {"+1": -0.6}, "states_in_hse06": [{"charge": "+2", "unpaired_electrons": 0, "carriers": "bound", "lowest_of_the_charges_tried_at_fermi_levels": "below 0.73 eV", "correction_included_in_hse06_ev": 0.9, "new_bonds_between_anions": ["O61–O95 at 1.43 Å"], "trapped_pairs": [{"what": "two holes, in a new bond", "mainly_on": [{"atom": "O61", "bonds": "O at 1.43, Ge at 1.85 Å"}, {"atom": "O95", "bonds": "O at 1.43, Ge at 1.89, Ge at 1.89 Å"}]}], "other_minima": [{"uncorrected_energy_over_this_in_hse06_ev": 0.42, "unpaired_electrons": 0}], "unpaired_electrons_tried_in_either_method": [0], "starts": {"HSE06": 2, "r²SCAN": 16}, "largest_force_ev_per_angstrom": 0.023, "relaxed_positions_of_atoms_that_moved_over_0.15_angstrom": {"Ge6": [6.66, 0.23, 1.56], "Ge8": [0.67, 7.53, 3.28], "Ge10": [5.6, 1.45, 11.37], "Ge13": [0.38, 11.54, 3.41], "Ge17": [2.8, 10.11, 2.54], "Ge19": [11.2, 4.2, 6.11], "Ge22": [9.22, 8.0, 2.38], "Ge25": [10.85, 1.63, 0.68], "Ge30": [8.85, 12.13, -0.13], "O37": [2.16, 11.5, 3.37], "O39": [10.55, 7.81, 3.5], "O45": [9.97, 1.14, 11.97], "O47": [7.22, 0.62, 10.87], "O48": [-0.18, 7.53, 6.69], "O53": [0.5, 3.35, 10.68], "O58": [7.08, 0.56, 7.98], "O59": [0.83, 5.3, 5.57], "O60": [0.44, 4.38, 8.1], "O61": [11.55, 10.07, 1.87], "O62": [6.88, 1.7, 2.42], "O69": [9.49, 2.65, 1.08], "O74": [4.48, 9.23, 6.09], "O75": [8.3, -0.02, 0.98], "O76": [-0.26, 0.58, 2.38], "O77": [1.79, 7.6, 4.58], "O79": [3.92, 9.05, 3.23], "O81": [0.88, 2.56, 0.72], "O82": [7.52, 2.41, 6.01], "O84": [2.47, 2.42, 8.79], "O85": [0.74, 8.41, 12.59], "O86": [6.93, 3.41, 8.64], "O88": [4.67, 1.06, 9.99], "O90": [6.16, 11.28, 2.99], "O95": [1.15, 9.2, 2.54], "O101": [0.97, 6.29, 2.12], "O102": [5.59, 0.2, 0.17], "O106": [1.58, 5.5, 12.45]}}, {"charge": "+1", "unpaired_electrons": 1, "carriers": "bound", "correction_included_in_hse06_ev": 0.3, "atoms_with_most_spin": [{"atom": "O85", "spin": 0.6, "bonds": "Ge at 1.83, Ge at 1.85 Å"}, {"atom": "O95", "spin": 0.34, "bonds": "Ge at 1.77, Ge at 1.80 Å"}], "other_minima": [{"uncorrected_energy_over_this_in_hse06_ev": 0.12, "unpaired_electrons": 1}, {"uncorrected_energy_over_this_in_hse06_ev": 0.25, "unpaired_electrons": 1}, {"uncorrected_energy_over_this_in_hse06_ev": 0.28, "unpaired_electrons": 1}], "unpaired_electrons_tried_in_either_method": [1], "starts": {"HSE06": 6, "r²SCAN": 9}, "largest_force_ev_per_angstrom": 0.036, "relaxed_positions_of_atoms_that_moved_over_0.15_angstrom": {"Ge29": [0.87, 6.19, 0.4], "Ge31": [2.36, 9.37, 12.47], "O44": [2.14, 9.9, 10.86], "O66": [10.5, 6.44, 11.77], "O85": [0.83, 8.46, 12.91], "O99": [3.36, 7.99, 12.64], "O101": [0.77, 6.01, 2.13]}}, {"charge": "0", "unpaired_electrons": 0, "lowest_of_the_charges_tried_at_fermi_levels": "above 0.73 eV", "unpaired_electrons_tried_in_either_method": [0], "starts": {"HSE06": 2, "r²SCAN": 3}, "largest_force_ev_per_angstrom": 0.009}]}